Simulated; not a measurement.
{"formula": "InGaAs2", "space_group": "I-42d", "property": "vacancy", "of": {"defect": "As vacancy", "charge": 0}, "method": {"name": "r²SCAN+rVV10 supercell, relaxed in a fixed cell", "program": "dft", "known_error": "In 25 pure metals the vacancy's energy was 0.3 eV from the measured one on average and up to 1.1 eV off, and five vacancies other than O's in compounds with a gap were 0.2 to 1.1 eV too low; no alloy or metallic compound was checked, and of magnetic compounds only two oxides, whose O vacancies were 0.3 and 0.9 eV too high."}, "notes": ["It is in a supercell of 64 atoms that repeats every 11.8 Å.", "In the compound the chemical potential of As is at most its element's, and wherever it is lower, the vacancy costs less by as much.", "This functional tends to spread electrons that may really be localised, with a distortion and a deep level, and no starting structure was made to localise one.", "Only the neutral defect was calculated, though in a crystal with a gap a charged one may cost less."], "caution": "Some of these results are doubtful; see the notes after them.", "structure": {"cell": {"a": 5.875, "c": 11.654}, "sites": [["In", "4a", 0, 0, 0], ["Ga", "4b", 0, 0, 0.5], ["As", "8d", 0.2757, 0.25, 0.125]], "relaxed_in": "r²SCAN+rVV10", "starting_structure": "a calculated one from the Alexandria database"}, "values": {"formation_energy_with_its_atom_put_in_its_element_eV": 2.95, "the_same_with_no_atom_moved_eV": 3.38, "element_as": "grey As (space group R-3m)", "change_of_net_moment_muB": null}, "ground_state": {"method": "r²SCAN+rVV10", "program": "dft", "energy_above_hull_meV_per_atom": 8, "magnetic_order": "none"}, "notes_on_the_results": {"notes": ["In the unrelaxed cell, electrons or holes crowd the bands, for which our own rough estimate has taken 0.37 eV off. Without such corrections, relaxing gains 0.53 eV.", "Relaxing moves the nearest atoms: 2 Ga by 0.21 Å outwards on average; 2 In by 0.52 Å inwards on average. The only distance that shortens by 0.4 Å or more, to under 3.6 Å, is In–In, from 4.14 to 3.10 Å.", "It has no moment in this cell, where both spins share an odd number of electrons equally, though a lone vacancy would have at least one unpaired. The crystal's gap in r²SCAN+rVV10 is 0.51 eV, and the vacancy leaves 1.0 electrons in the conduction band or near it. Electrons or holes crowd the band of so small a cell, and an estimate of that, 0.36 eV, has been taken off the energy. Even so, the vacancy's energy can lie 0.5 eV from a lone one's.", "A learned potential (PET-OMat) gave DFT its first guess, and found no other low minimum by pushing the atoms around this vacancy. From the undistorted crystal, DFT reached the same energy.", "The remaining notes are on the crystal's structure and ground state.", "Only estimates put some other structures of this formula higher, so one may still be lower. They rest partly on a stored DFT result in the DFT code's r²SCAN, shifted by a fit to the scale of the DFT code's r²SCAN+rVV10, and partly on a structure that a learned potential relaxed, and DFT didn't.", "At its size, the gap in r²SCAN+rVV10 is typically 20 to 40% too narrow, by our tests, and can be under half the real one."]}, "run_times": {"this_property": ["The learned potential PET-OMat, relaxations of a supercell with a vacancy (63 atoms, 1 defect position): 42 s on 16 vCPUs (AMD EPYC).", "r²SCAN+rVV10 relaxation in a fixed cell, 3 runs (9 k-points): from 49 s (64 atoms, 4 steps) to 1.8 min (63 atoms, 9 steps) on 16 vCPUs (AMD EPYC), summing to 3.6 min.", "r²SCAN+rVV10 single point, 6 runs (63 atoms): from 39 s (9 k-points) to 92 s (32 k-points) on 16 vCPUs (AMD EPYC), summing to 7.8 min.", "r²SCAN+rVV10 single point, 2 runs (8 atoms): 10 s (72 k-points) and 16 s (256 k-points) on 4 vCPUs (AMD EPYC).", "Together these used 3.3 vCPU-hours.", "Its runs, timed or not, include those on the perfect crystal, but not any shared ones behind its element's energy."]}}